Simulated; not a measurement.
{"formula": "La4Co3O10", "space_group": "P2_1/c", "property": "surface energy and work function", "of": {"face": "(1 0 0)", "termination": "O, with La at 0.52 Å beneath it as cut"}, "method": {"name": "r²SCAN on a slab", "program": "dft", "known_error": "In our r²SCAN tests on four faces of Fe and Ni, work functions were 0.25 to 1.0 eV too low, and Fe's mean surface energy matched measurement; other magnets' are untested."}, "notes": ["The slab was started in the crystal's magnetic order, and no other was tried at the face.", "The surface stress is rough: in our test on one face of a metal, it went from 0.8 to 1.9 N/m with the mesh and the thickness.", "The moments are sizes, for each element's outermost atoms, however deep those lie. Each is within a sphere whose radius is about 0.4 of its atom's shortest bond, so a change in that bond at the face changes the value by that alone.", "The cut breaks 13.7 La–O (2.38 Å) bonds per nm², for the two new faces together.", "The slab's atoms weren't shaken in DFT, so any distortion that orders the orbitals at the face may have been missed. In our tests with a U on six faces whose ions have a choice of orbitals, shaking lowered two surface energies, by 12 and 23%.", "The slab is bare and stoichiometric. A learned potential (PET-OMat) chose its cut and starting positions, from which r²SCAN relaxed it, with its middle held. A reconstruction may have been missed, and no other thickness was tried.", "The remaining notes are on the crystal's structure and ground state.", "Without a U, r²SCAN can turn an insulating oxide or halide with moments into a metal.", "r²SCAN can give a metal moments that are too large, or that the real one lacks, and can choose the wrong order.", "r²SCAN puts the magnetic metals Cr, Fe and Co too low in energy beside many of their compounds, so this crystal's energy above the hull may be too high."], "caution": "Some of these results are doubtful; see the notes after them.", "structure": {"cell": {"a": 14.528, "b": 5.457, "c": 5.36, "beta": 101.16}, "sites": [["La", "4e", 0.1346, 0.0002, 0.5482], ["La", "4e", 0.3989, 0.0113, 0.6972], ["Co", "2a", 0, 0, 0], ["Co", "4e", 0.2766, 0.5016, 0.6329], ["O", "4e", 0.0189, 0.2161, 0.7249], ["O", "4e", 0.1325, 0.5614, 0.5711], ["O", "4e", 0.2662, 0.2494, 0.8769], ["O", "4e", 0.2926, 0.7497, 0.3913], ["O", "4e", 0.4354, 0.043, 0.2158]], "relaxed_in": "r²SCAN", "starting_structure": "a calculated one from the Materials Project", "slab": {"atoms": 68, "thickness_A": 28.5, "surface_cell": {"a": 5.36, "b": 5.46, "gamma": 90.0}}}, "values": {"surface_energy_J_per_m2": 1.06, "work_function_eV": 2.73, "tensile_surface_stress_averaged_over_directions_N_per_m": 1.9, "outer_atoms_move_out_from_slab_middle_A": {"O": -0.08}, "moment_within_spheres_of_topmost_atoms_μB": {"Co": 2.1}, "their_moment_within_spheres_in_the_crystal_μB": {"Co": 2.1}}, "ground_state": {"method": "r²SCAN", "program": "dft", "energy_above_hull_meV_per_atom": 4, "magnetic_order": "ferromagnetic"}, "notes_on_the_results": {"notes": ["In r²SCAN+U (U = 2.3 eV on Co) the crystal is a metal. Here it's relaxed and cut without the U, which our slabs keep only for closed shells, or for magnets with a clear gap. The slab's d or f electrons may still have settled in other orbitals than the crystal's, which isn't checked directly.", "The remaining notes are on the crystal's structure and ground state.", "The crystal's relaxation began in space group P2_1/c with 68 atoms in the primitive cell, and ended within 0.03 Å of a smaller cell in that group."]}, "run_times": {"this_property": ["The learned potential PET-OMat, first guess at the structure, which DFT may not use (68 atoms): 10 s on 4 vCPUs (Intel Xeon).", "The learned potential PET-OMat, screening and relaxations of candidate slabs, 6 runs: from 11 s (at most 96 atoms) to 8.3 min (at most 153 atoms, 4 faces) on 16 vCPUs, summing to 18 min.", "r²SCAN relaxation in a fixed cell, 2 runs (spin-polarised, cell with vacuum): 3.8 min (68 atoms, 49 k-points, 8 steps) and 38 min (136 atoms, 14 k-points, 12 steps) on 16 vCPUs (AMD EPYC).", "r²SCAN relaxation in a fixed cell, 3 runs (136 atoms, 14 k-points, spin-polarised, cell with vacuum): from 12 min (8 steps) to 33 min (14 steps) on 32 vCPUs, summing to 63 min.", "r²SCAN single point, 5 runs (spin-polarised): from 5.2 min (68 atoms, 264 k-points) to 17 min (136 atoms, 20 k-points, cell with vacuum) on 16 vCPUs (AMD EPYC), summing to 41 min.", "r²SCAN single point, 3 runs (136 atoms, spin-polarised, cell with vacuum): from 8.6 min to 14 min (both of those: 22 k-points) on 32 vCPUs, summing to 33 min.", "r²SCAN single point with band energies (136 atoms, 20 k-points, bands at 14 k-points, spin-polarised, cell with vacuum): 21 min on 16 vCPUs (AMD EPYC).", "Together these used 84 vCPU-hours.", "These runs were for 5 cuts of its faces together."]}}